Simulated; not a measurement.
{"property": "binding energies and charge levels of a defect pair", "host": "anatase TiO₂", "formula": "TiO2", "space_group": "I4_1/amd", "defect": "Mg on a site of Ti next to N on a site of O", "symbol": "Mg_Ti–N_O", "method": "The defects' values and the gaps are calculated by DFT, and not measured. The main ones are the hybrid HSE06's, with r²SCAN's beside them where those were obtained. The program is the DFT code, a plane-wave PAW code, at 420 eV, with one mean-value k-point in each supercell. In every functional the cell is held at r²SCAN's lattice, and the host's sites and the distances between them are r²SCAN's. At each charge r²SCAN relaxed many starts in the small cell (sites, bonds made or broken, spins and random moves), and the best of those in the main cell. HSE06 then relaxed the best few at the charges that might be stable, with further starts where a carrier might settle on one atom. Charged cells have Kumagai and Oba's correction (Phys. Rev. B 89, 195205), by our own code, with the static permittivity. Band edges are the perfect crystal's in the same functional, a hybrid's from a coarse mesh plus r²SCAN's change to a fine one, and they aren't shifted to the measured gap. As a check of the size, r²SCAN's lowest structures were relaxed again in the large cell. There is no spin–orbit coupling, dispersion term or vibrational energy. Each run's spin is collinear and fixed. Open shells with no net spin were tried only on dangling bonds in a covalent crystal, or where some moments had turned over by themselves. Holes on separate anions were mostly tried only with parallel spins, so their net spin is undecided.", "known_error": "Against 60 measured levels of pairs, most of them in Si and none a deep one in an oxide, this method's HSE06 missed by 0.09 eV on average and by at most 0.42, so close levels or spins may be in the wrong order, and 14 of the 60 came out metastable or at or beyond a band's edge. Against 18 measured binding energies HSE06 missed by 0.21 eV on average and by at most 0.74, nearly always binding too strongly. Other functionals' values weren't checked against measurements. Levels in wide-gap oxides and nitrides are probably less sure, since they move with the share of exact exchange. The large cell moved about 95% of r²SCAN's levels and bindings by 0.09 eV or less, though it tends to move a layered host's further. Searching 61 defects again, with three times the random moves, found a lower state in HSE06 for 5 of them, by 0.2 to 0.5 eV, and at 7 of 183 stable charges.", "definitions": "The two parts are nearest neighbours of their kinds of site, except where an atom has left its site and joins them, and an interstitial lies beside its partner or on an atom beside it. A binding energy is the separate parts' energy less the pair's, so it's positive where they attract. At a fixed charge the parts share it in the cheapest way that their counted states allow, which may leave a hole (h⁺) or an electron (e⁻) to the crystal. At a given Fermi level each has its own stable charge, and electrons come and go at that level. A neutral defect is the lowest of its neutral state and its charged ones with their carriers given to the crystal, at the band's edge or self-trapped. Each charge has the lowest sites, shape and spin that were found for it, so a level may join states on unlike sites. Levels are thermodynamic. Stable charges, structures and unlabelled values are HSE06's. A level at or just beyond an edge is of a localised state, and may lie inside the real gap, above all where HSE06's is too narrow. Another functional's values are for the same charges, from its own valence band, and may lie outside its own gap. They're left out where no such state was obtained in it, or its lowest isn't counted. A state isn't counted if a carrier has over 30% of its weight spread on the far half of the atoms, so shallow, hydrogen-like levels are missing, and such a donor or acceptor shows as charged across the gap. Nor is one in which the host breaks down at an extreme charge, by joining its anions with more holes than the parts bring or by further atoms leaving their sites, though most that have a milder charge's shape do count, as do most pairs with v_O at +2. Such states weren't searched in full. A state's energy is its cell's less the perfect cell's, with its electrons exchanged at the valence band's top and no reservoir for its atoms. Its nearest atoms are in Å from its middle. An atom's moment is the spin in its share of the cell, which can be a neighbour's dangling bond's. A small v is a vacancy.", "notes_with_values_in_HSE06_unless_they_name_another_method": ["Some of these results are doubtful; see the notes after them."], "band_gap_eV": {"HSE06": 3.65, "r2SCAN": 2.53}, "binding_energies": {"at_fixed_charge": [{"reaction": "Mg_Ti(-2) + N_O(+7) → Mg_Ti–N_O(+5)", "doubt": "Undecided, since in HSE06 it would move by -0.4 eV with the rearranged states that aren't counted.", "binding_eV": {"HSE06": 2.68, "r2SCAN": 2.65, "r2SCAN_in_the_large_cell": 2.74}}, {"reaction": "Mg_Ti(-2) + N_O(+4) → Mg_Ti–N_O(+2)", "binding_eV": {"HSE06": 1.04, "r2SCAN": 0.97, "r2SCAN_in_the_large_cell": 1.04}}, {"reaction": "Mg_Ti(-2) + N_O(+2) → Mg_Ti–N_O(0)", "binding_eV": {"HSE06": 0.6, "r2SCAN": 0.58, "r2SCAN_in_the_large_cell": 0.59}}, {"reaction": "Mg_Ti(-2) + N_O(-1) → Mg_Ti–N_O(-3)", "binding_eV": {"HSE06": -0.53, "r2SCAN": -0.54, "r2SCAN_in_the_large_cell": -0.56}}], "by_fermi_level_in_HSE06": [{"fermi_level": "the host's own trapped hole's", "reaction": "Mg_Ti(+2) + N_O(+7) + 4 e⁻ → Mg_Ti–N_O(+5)", "doubt": "Undecided, since in HSE06 it would move by -1.7 eV with the rearranged states that aren't counted.", "binding_eV": {"HSE06": 1.13}}, {"fermi_level": "mid-gap", "reaction": "Mg_Ti(-2) + N_O(+5) → Mg_Ti–N_O(+5) + 2 e⁻", "binding_eV": {"HSE06": 1.87}}, {"fermi_level": "the conduction band's bottom", "reaction": "Mg_Ti(-2) + N_O(-1) → Mg_Ti–N_O(-3)", "binding_eV": {"HSE06": -0.53}}], "between_neutral_defects_in_HSE06": {"binding_eV": {"HSE06": 2.88}, "with_their_carriers_in_the_crystal": []}, "further_apart_in_r2SCAN": {"charge": -3, "about": "Some pairings beyond nearest neighbours, on the nearest pair's kinds of site, each relaxed once at its spin, with no search. A negative energy means that it's bound more strongly.", "pairings": [{"sites_apart_Å": 3.87, "energy_above_the_nearest_pair_eV": {"r2SCAN": -0.45}}, {"sites_apart_Å": 4.24, "energy_above_the_nearest_pair_eV": {"r2SCAN": -0.47}}, {"sites_apart_Å": 4.27, "energy_above_the_nearest_pair_eV": {"r2SCAN": -0.47}}, {"sites_apart_Å": 4.27, "energy_above_the_nearest_pair_eV": {"r2SCAN": -0.45}}, {"sites_apart_Å": 4.27, "energy_above_the_nearest_pair_eV": {"r2SCAN": -0.36}}]}}, "stable_charges_in_HSE06": [5, 2, 0, -3], "charge_transition_levels": [{"transition": "(+5/+2)", "above_valence_band_eV": {"HSE06": 2.25, "r2SCAN": 1.41, "r2SCAN_in_the_large_cell": 1.37}, "below_conduction_band_in_HSE06_eV": 1.4}, {"transition": "(+2/0)", "above_valence_band_eV": {"HSE06": 2.34, "r2SCAN": 1.56, "r2SCAN_in_the_large_cell": 1.55}, "below_conduction_band_in_HSE06_eV": 1.31}, {"transition": "(0/-3)", "above_valence_band_eV": {"HSE06": 2.44, "r2SCAN": 1.62, "r2SCAN_in_the_large_cell": 1.64}, "below_conduction_band_in_HSE06_eV": 1.21}], "levels_of_metastable_charges_between": [{"transition": "(+5/+4)", "above_valence_band_eV": {"HSE06": 2.92, "r2SCAN": 2.1}, "below_conduction_band_in_HSE06_eV": 0.73}, {"transition": "(+4/+3)", "above_valence_band_eV": {"HSE06": 1.76, "r2SCAN": 0.46}, "below_conduction_band_in_HSE06_eV": 1.88}, {"transition": "(+3/+2)", "above_valence_band_eV": {"HSE06": 2.07, "r2SCAN": 1.67}, "below_conduction_band_in_HSE06_eV": 1.58}, {"transition": "(+2/+1)", "above_valence_band_eV": {"HSE06": 2.58, "r2SCAN": 1.63}, "below_conduction_band_in_HSE06_eV": 1.07}, {"transition": "(+1/0)", "above_valence_band_eV": {"HSE06": 2.1, "r2SCAN": 1.49}, "below_conduction_band_in_HSE06_eV": 1.54}, {"transition": "(0/-1)", "above_valence_band_eV": {"HSE06": 2.86, "r2SCAN": 2.06}, "below_conduction_band_in_HSE06_eV": 0.78}, {"transition": "(-1/-2)", "above_valence_band_eV": {"HSE06": 2.34, "r2SCAN": 1.39}, "below_conduction_band_in_HSE06_eV": 1.3}, {"transition": "(-2/-3)", "above_valence_band_eV": {"HSE06": 2.1, "r2SCAN": 1.42}, "below_conduction_band_in_HSE06_eV": 1.54}], "parts_alone": {"Mg_Ti": {"stable_charges_in_HSE06": [2, 1, 0, -2], "charge_transition_levels": [{"transition": "(+2/+1)", "above_valence_band_eV": {"HSE06": 0.56, "r2SCAN": -0.06}, "below_conduction_band_in_HSE06_eV": 3.09}, {"transition": "(+1/0)", "above_valence_band_eV": {"HSE06": 0.79, "r2SCAN": 0.1, "r2SCAN_in_the_large_cell": 0.11}, "below_conduction_band_in_HSE06_eV": 2.86}, {"transition": "(0/-2)", "above_valence_band_eV": {"HSE06": 1.11, "r2SCAN": 0.26, "r2SCAN_in_the_large_cell": 0.27}, "below_conduction_band_in_HSE06_eV": 2.54}], "levels_of_metastable_charges_between": [{"transition": "(0/-1)", "above_valence_band_eV": {"HSE06": 1.3, "r2SCAN": 0.29, "r2SCAN_in_the_large_cell": 0.29}, "below_conduction_band_in_HSE06_eV": 2.35}, {"transition": "(-1/-2)", "above_valence_band_eV": {"HSE06": 0.93, "r2SCAN": 0.23, "r2SCAN_in_the_large_cell": 0.24}, "below_conduction_band_in_HSE06_eV": 2.72}]}, "N_O": {"stable_charges_in_HSE06": [7, 5, -1], "charge_transition_levels": [{"transition": "(+7/+5)", "above_valence_band_eV": {"HSE06": 1.42, "r2SCAN": 0.59, "r2SCAN_in_the_large_cell": 0.5}, "below_conduction_band_in_HSE06_eV": 2.22}, {"transition": "(+5/-1)", "above_valence_band_eV": {"HSE06": 2.12, "r2SCAN": 1.31, "r2SCAN_in_the_large_cell": 1.31}, "below_conduction_band_in_HSE06_eV": 1.53}], "levels_of_metastable_charges_between": [{"transition": "(+7/+6)", "above_valence_band_eV": {"HSE06": 1.9, "r2SCAN": 1.02, "r2SCAN_in_the_large_cell": 0.95}, "below_conduction_band_in_HSE06_eV": 1.74}, {"transition": "(+6/+5)", "above_valence_band_eV": {"HSE06": 0.94, "r2SCAN": 0.16, "r2SCAN_in_the_large_cell": 0.05}, "below_conduction_band_in_HSE06_eV": 2.71}, {"transition": "(+5/+4)", "above_valence_band_eV": {"HSE06": 2.27, "r2SCAN": 1.37, "r2SCAN_in_the_large_cell": 1.41}, "below_conduction_band_in_HSE06_eV": 1.38}, {"transition": "(+4/+3)", "above_valence_band_eV": {"HSE06": 2.41, "r2SCAN": 1.52, "r2SCAN_in_the_large_cell": 1.49}, "below_conduction_band_in_HSE06_eV": 1.24}, {"transition": "(+3/+2)", "above_valence_band_eV": {"HSE06": 1.83, "r2SCAN": 1.21, "r2SCAN_in_the_large_cell": 1.17}, "below_conduction_band_in_HSE06_eV": 1.82}, {"transition": "(+2/+1)", "above_valence_band_eV": {"HSE06": 2.68, "r2SCAN": 1.79}, "below_conduction_band_in_HSE06_eV": 0.96}, {"transition": "(+1/0)", "above_valence_band_eV": {"HSE06": 1.83, "r2SCAN": 0.98}, "below_conduction_band_in_HSE06_eV": 1.82}, {"transition": "(0/-1)", "above_valence_band_eV": {"HSE06": 1.68, "r2SCAN": 0.99, "r2SCAN_in_the_large_cell": 1.0}, "below_conduction_band_in_HSE06_eV": 1.97}]}}, "states": [{"method": "HSE06", "charge": 5, "stable_for_fermi_levels_eV": [0.0, 2.25], "net_spin_μB": 0, "structure": "One Mg lies between the sites, with 5 O at 1.94 to 2.21 Å. One N lies between the sites, with 3 O at 1.20 to 1.28 Å and 1 Ti at 2.57 Å. A 6-fold site of Ti is empty, 2.58 Å from the Mg and 1.19 Å from the N. A 3-fold site of O is empty, 3.01 Å from the Mg and 5.30 Å from the N. The two empty sites are 4.27 Å apart. Those two atoms are 3.66 Å apart. Of the host's other atoms, these have drawn apart: O–Ti from 1.99 to 2.76 Å.", "energy_eV": {"HSE06": 752.913}, "of_which_Kumagai_Oba_correction_eV": 0.317, "nearest_atoms": ["Mg -1.45 -0.61 -0.06", "N 0.86 1.95 1.19", "O 0.26 2.79 0.58", "O 1.96 1.48 0.84", "O 0.43 1.46 2.29", "O 0.32 -1.31 -0.54", "O -1.75 1.04 0.91", "O -3.45 -0.69 -0.02", "O -1.59 -2.41 0.84", "O 0.30 1.36 -1.63", "Ti 0.40 -2.76 0.59", "O -1.58 -0.61 -2.27", "Ti 0.30 -4.76 -2.09", "O 0.29 -4.41 -0.18", "Ti 0.40 -0.31 -2.13", "Ti 2.44 1.18 3.07", "O -1.54 -4.36 -2.38"]}, {"method": "HSE06", "charge": 4, "stable_for_fermi_levels_eV": null, "net_spin_μB": 1, "structure": "One Mg lies between the sites, with 5 O at 1.94 to 2.23 Å. One N lies 0.97 Å from a 6-fold site of Ti, with 3 O at 1.28 to 1.34 Å and 1 Ti at 2.59 Å. A 3-fold site of O is empty, 2.99 Å from the Mg and 5.09 Å from the N. Those two atoms are 3.50 Å apart. Its largest moments, in μB, are 0.50 on N, 0.17 on O, 0.13 on O and 0.12 on O.", "energy_eV": {"HSE06": 755.832}, "of_which_Kumagai_Oba_correction_eV": 0.161}, {"method": "HSE06", "charge": 3, "stable_for_fermi_levels_eV": null, "net_spin_μB": 0, "structure": "One O lies between the sites, with 1 N at 1.27 Å, 2 O at 2.06 to 2.67 Å, 1 Mg at 2.09 Å and 1 Ti at 2.11 Å. One Mg lies 0.65 Å from a 6-fold site of Ti, with 5 O at 1.85 to 2.12 Å and 1 N at 2.53 Å. One N lies between the sites, with 2 O at 1.23 to 1.27 Å, 1 Mg at 2.53 Å and 1 Ti at 2.75 Å. A 3-fold site of O is empty, 1.47 Å from the O, 2.36 Å from the Mg and 2.25 Å from the N. A 3-fold site of O is empty, 1.02 Å from the O, 2.53 Å from the Mg and 1.61 Å from the N. The two empty sites are 2.46 Å apart. Of the host's other atoms, these have drawn apart: Ti–O from 1.99 to 2.67 Å.", "energy_eV": {"HSE06": 757.595}, "of_which_Kumagai_Oba_correction_eV": 0.18}, {"method": "HSE06", "charge": 2, "stable_for_fermi_levels_eV": [2.25, 2.34], "net_spin_μB": 1, "structure": "One Mg lies on a 6-fold site of Ti, with 5 O at 1.90 to 2.04 Å. One N lies between the sites, with 2 O at 1.35 to 1.36 Å and 1 Ti at 2.65 Å. A 3-fold site of O is empty, 2.16 Å from the Mg and 2.01 Å from the N. Those two atoms are 2.66 Å apart. Of the host's other atoms, these have drawn apart: Ti–O from 1.93 to 2.94 Å. Its largest moments, in μB, are 0.68 on N, 0.13 on O and 0.11 on O.", "energy_eV": {"HSE06": 759.662}, "of_which_Kumagai_Oba_correction_eV": 0.018, "nearest_atoms": ["Mg 1.29 0.69 -0.20", "N -0.47 -1.31 -0.09", "O 0.85 -1.30 -0.37", "O -0.78 -2.63 0.09", "O -2.11 0.64 1.34", "O 3.10 0.57 0.35", "O 0.96 2.56 -0.60", "O 1.02 0.67 1.80", "O 1.05 0.56 -2.20", "Ti -0.63 0.64 2.45", "Ti -2.97 0.62 -0.21", "O -2.99 -1.26 -0.62", "Ti 1.26 -3.32 -0.13"], "next_state_found": {"method": "HSE06", "higher_by_eV": {"HSE06": 0.19}, "net_spin_μB": 1, "structure": "One Mg lies on a 6-fold site of Ti, with 5 O at 1.92 to 2.10 Å and 1 N at 2.40 Å. One N lies between the sites, with 2 O at 1.32 to 1.35 Å, 1 Mg at 2.40 Å and 2 Ti at 2.45 to 2.69 Å. A 3-fold site of O is empty, 2.06 Å from the Mg and 1.22 Å from the N. Those two atoms are 2.40 Å apart. Its largest moments, in μB, are 0.60 on N, 0.17 on O and 0.13 on O."}}, {"method": "HSE06", "charge": 1, "stable_for_fermi_levels_eV": null, "net_spin_μB": 2, "structure": "One O lies between the sites, with 1 N at 1.22 Å, 1 Mg at 2.11 Å, 7 O at 2.63 to 3.08 Å and 3 Ti at 2.75 to 3.09 Å. One Mg lies 0.33 Å from a 6-fold site of Ti, with 5 O at 1.88 to 2.11 Å and 1 N at 2.21 Å. One N lies 0.57 Å from a 3-fold site of O, with 1 O at 1.22 Å, 1 Mg at 2.21 Å and 2 Ti at 2.21 to 2.36 Å. A 3-fold site of O is empty, 1.21 Å from the O, 2.18 Å from the Mg and 2.37 Å from the N. Of the host's other atoms, these have drawn apart: O–Ti from 1.93 to 2.60 Å. Its largest moments, in μB, are 1.09 on N and 0.65 on O.", "energy_eV": {"HSE06": 762.238}, "of_which_Kumagai_Oba_correction_eV": -0.024}, {"method": "HSE06", "charge": 0, "stable_for_fermi_levels_eV": [2.34, 2.44], "net_spin_μB": 1, "structure": "One Mg lies on a 6-fold site of Ti, with 5 O at 1.95 to 2.09 Å. One N lies 0.68 Å from a 3-fold site of O, with 1 O at 1.35 Å and 2 Ti at 1.95 to 2.02 Å. Those two atoms are 2.71 Å apart. Of the host's other atoms, these have drawn apart: Ti–O from 1.93 to 2.60 Å. Its largest moments, in μB, are 0.67 on N and 0.30 on O.", "energy_eV": {"HSE06": 764.343}, "of_which_Kumagai_Oba_correction_eV": 0, "nearest_atoms": ["Mg 0.00 1.29 0.42", "N 0.00 -1.29 -0.42", "O 0.00 -2.27 -1.34", "Ti 0.00 -2.91 0.67", "O 0.00 3.19 -0.07", "O 1.93 1.08 0.86", "O -1.93 1.08 0.86", "Ti -0.01 -0.42 -2.24", "O 0.00 1.24 -1.63", "O 0.00 1.15 2.50", "O 1.89 -2.70 0.89", "O -1.89 -2.70 0.89"], "next_state_found": {"method": "HSE06", "higher_by_eV": {"HSE06": 0.07}, "net_spin_μB": 1, "structure": "One O lies between the sites, with 1 N at 1.33 Å, 1 Mg at 1.93 Å and 1 Ti at 1.93 Å. One Mg lies 0.46 Å from a 6-fold site of Ti, with 5 O at 1.89 to 1.98 Å. One N lies 0.30 Å from a 3-fold site of O, with 1 O at 1.33 Å and 2 Ti at 1.97 to 2.19 Å. A 3-fold site of O is empty, 1.23 Å from the O, 2.34 Å from the Mg and 2.53 Å from the N. Its largest moments, in μB, are 0.70 on N and 0.25 on O."}}, {"method": "HSE06", "charge": -1, "stable_for_fermi_levels_eV": null, "net_spin_μB": 0, "structure": "One Mg lies on a 6-fold site of Ti, with 5 O at 1.93 to 2.06 Å. One N lies between the sites, with 1 O at 1.43 Å and 2 Ti at 1.85 to 1.87 Å. A 3-fold site of O is empty, 2.14 Å from the Mg and 1.05 Å from the N. Those two atoms are 3.11 Å apart.", "energy_eV": {"HSE06": 767.207}, "of_which_Kumagai_Oba_correction_eV": 0.07}, {"method": "HSE06", "charge": -2, "stable_for_fermi_levels_eV": null, "net_spin_μB": 1, "structure": "One Mg lies on a 6-fold site of Ti, with 5 O at 2.02 to 2.11 Å and 1 N at 2.19 Å. One N lies on a 3-fold site of O, with 2 Ti at 1.92 to 1.93 Å and 1 Mg at 2.19 Å. Those two atoms are 2.19 Å apart. Its largest moments, in μB, are 0.85 on N.", "energy_eV": {"HSE06": 769.552}, "of_which_Kumagai_Oba_correction_eV": 0.204}, {"method": "HSE06", "charge": -3, "stable_for_fermi_levels_eV": [2.44, 3.65], "net_spin_μB": 0, "structure": "One Mg lies on a 6-fold site of Ti, with 5 O at 1.99 to 2.14 Å and 1 N at 2.05 Å. One N lies on a 3-fold site of O, with 2 Ti at 1.78 to 1.81 Å and 1 Mg at 2.05 Å. Those two atoms are 2.05 Å apart.", "energy_eV": {"HSE06": 771.655}, "of_which_Kumagai_Oba_correction_eV": 0.379, "nearest_atoms": ["Mg 0.00 1.00 0.22", "N 0.00 -1.00 -0.22", "Ti 0.00 -2.73 0.18", "Ti 0.00 -0.94 -2.03", "O 0.00 2.93 -0.25", "O -1.97 0.99 0.70", "O 1.96 0.99 0.70", "O 0.00 0.97 2.34", "O 0.00 1.00 -1.92", "O 0.00 -2.90 -1.82"], "next_state_found": {"method": "HSE06", "higher_by_eV": {"HSE06": 0.08}, "net_spin_μB": 0, "structure": "One Mg lies on a 6-fold site of Ti, with 5 O at 2.02 to 2.11 Å and 1 N at 2.14 Å. One N lies on a 3-fold site of O, with 2 Ti at 1.78 to 1.79 Å and 1 Mg at 2.14 Å. Those two atoms are 2.14 Å apart."}}], "search": {"charges_tried": [-5, -4, -3, -2, -1, 0, 1, 2, 3, 4, 5, 6, 7, 8], "r2SCAN_relaxations_in_the_small_cell": 712, "r2SCAN_relaxations_in_the_main_cell": 94, "HSE06_relaxations": 43}, "host_crystal": {"lattice": "relaxed in r²SCAN", "primitive_cell_Å": ["-3.7778 0.0000 0.0000", "0.0000 -3.7778 0.0000", "1.8889 1.8889 4.7916"], "atoms_Å": ["Ti 0.0000 -0.9445 1.1979", "Ti -1.8889 -0.9445 3.5937", "O 0.0000 -2.8334 0.7885", "O -1.8889 0.9445 4.0031", "O 0.0000 -0.9445 3.1843", "O -1.8889 -0.9445 1.6073"], "static_permittivity_in_r2SCAN_xx_yy_zz": [57.0, 57.0, 27.0], "supercells": {"small": {"atoms": 72, "nearest_image_Å": 9.6}, "main": {"atoms": 162, "nearest_image_Å": 12.8, "matrix": [[2, -1, 2], [1, -2, -2], [4, 1, 1]], "k_point": [0.23, -0.23, -0.208]}, "large": {"atoms": 324, "nearest_image_Å": 16.5}}}, "notes_on_the_results": {"notes_with_values_in_HSE06_unless_they_name_another_method": ["Mg_Ti–N_O(+5) has rearranged so that its parts' sites are 4.27 Å apart, against 1.93 Å for the nearest such sites, so its binding and levels aren't those of a plain pair on nearest sites.", "Mg_Ti–N_O(+5) fits a point charge poorly, so its correction may be off by 0.3 eV, by a rough estimate.", "Mg_Ti–N_O(+3) has a state in which atoms of the host have joined or left their sites, which isn't counted, whether the host or a guest holds the further holes. It would lie under the less positive charges for a Fermi level below 2.40 eV.", "Mg_Ti–N_O(+7) has a state in which atoms of the host have joined or left their sites, which isn't counted, whether the host or a guest holds the further holes. It would lie under the less positive charges for a Fermi level below 0.56 eV.", "Mg_Ti(+2) has more bonds between the host's anions than at -2, so its further holes may be held by the rearranged host as much as by the defect.", "Mg_Ti(+1) has more bonds between the host's anions than at -2, so its further holes may be held by the rearranged host as much as by the defect.", "Mg_Ti(+1) has a state in which atoms of the host have joined or left their sites to take the further holes, which isn't counted. It would lie under the less positive charges for a Fermi level below 1.26 eV. The state that is given lies 0.76 eV above it.", "Mg_Ti(+2) has a state in which atoms of the host have joined or left their sites to take the further holes, which isn't counted. It would lie under the less positive charges for a Fermi level below 1.14 eV. The state that is given lies 1.00 eV above it.", "Mg_Ti(+3) has a state in which atoms of the host have joined or left their sites to take the further holes, which isn't counted. It would lie under the less positive charges for a Fermi level below 1.11 eV.", "Mg_Ti(+4) has a state in which atoms of the host have joined or left their sites to take the further holes, which isn't counted. It would lie under the less positive charges for a Fermi level below 0.94 eV.", "N_O(+7) has more of the host's atoms off their sites than at -1, so its further carriers may be held by the rearranged host as much as by the defect.", "N_O(+7) fits a point charge poorly, so its correction may be off by 0.2 eV, by a rough estimate.", "N_O(+7) has a state in which atoms of the host have joined or left their sites, which isn't counted, whether the host or a guest holds the further holes. It would lie under the less positive charges for a Fermi level below 1.62 eV. The state that is given lies 0.39 eV above it.", "In HSE06 the host traps a hole by itself, 0.51 eV from the band's edge, so a further one that a defect holds no more than 0.05 eV deeper isn't counted."]}, "run_times": ["search of many r²SCAN relaxations, four at a time, in the small cell, 17 runs (72 atoms): 569 to 3,487 s each on 16 vCPUs (AMD EPYC, Intel Xeon).", "r²SCAN relaxation, in the main cell, 100 runs: 55 to 533 s each on 8 vCPUs (AMD EPYC, Intel Xeon).", "HSE06 band edges, in the primitive cell (6 atoms): 9 s on 32 vCPUs (AMD EPYC).", "r²SCAN band edges, in the primitive cell, 2 runs (6 atoms): 6 to 23 s each on 32 vCPUs (AMD EPYC).", "HSE06 relaxation, in the main cell, 44 runs: 6 to 20 s each on one H100.", "r²SCAN relaxation, in the large cell, 6 runs: 5 to 17 s each on one H100."]}